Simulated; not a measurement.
{"formula": "ScTi2TaN4", "space_group": "P2/m", "property": "plasma frequency and Fermi velocity", "method": {"name": "r²SCAN", "program": "The DFT code and BoltzTraP2 26.3.1", "known_error": "In our tests on 28 metals, its plasma frequencies missed the measured ones by 13% in the median and were mostly too high, most of all in the magnets Fe and FeSn, at 1.7 and 2.6 times the measured."}, "notes": ["BoltzTraP2 interpolated the bands from 13982 irreducible k-points. The sums over the Fermi surface are at 300 K, without spin–orbit coupling. The plasma frequency is Drude's, unscreened. All electrons are taken to have one mean free path λ, which isn't calculated. Correlations that make electrons heavier are left out."], "values": {"plasma_frequency_eV": 6.62, "rms_fermi_velocity_1e5_m_per_s": 6.71, "resistivity_times_mean_free_path_1e-16_ohm_m2": 7.87, "lowest_plasma_frequency_eV": 6.18, "highest_plasma_frequency_eV": 7.01, "resistivity_times_mean_free_path_along_best_axis_1e-16_ohm_m2": 7.22, "resistivity_times_mean_free_path_along_worst_axis_1e-16_ohm_m2": 8.76}, "structure": {"cell": {"a": 5.288, "b": 3.061, "c": 5.318, "beta": 109.3}, "sites": [["Sc", "1a", 0, 0, 0], ["Ti", "1e", 0.5, 0.5, 0], ["Ti", "1g", 0.5, 0, 0.5], ["Ta", "1f", 0, 0.5, 0.5], ["N", "2m", 0.2561, 0, 0.7495], ["N", "2n", 0.2577, 0.5, 0.257]], "relaxed_in": "r²SCAN", "starting_structure": "a calculated one from the Alexandria database"}, "ground_state": {"method": "r²SCAN", "program": "dft", "energy_above_hull_meV_per_atom": 99, "magnetic_order": "none"}, "notes_on_the_results": {"notes": ["The plasma frequency is 7.01 eV along b, 6.64 along a and 6.18 normal to the ab plane, with a root mean square of 6.62. On their own k-mesh, these sums have 0.38 states per eV and atom at the Fermi level.", "The resistivity times λ is 7.22 × 10⁻¹⁶ Ω m² along b, 7.79 at 3° from a and 8.76 at 3° from the normal to the ab plane, with a harmonic mean of 7.87."]}, "run_times": {"this_property": ["r²SCAN single point with band energies, 17 runs (8 atoms, 560 k-points): from 7 s (bands at 320 k-points) to 20 s (bands at 1,997 k-points) on 16 vCPUs, summing to 3.8 min.", "BoltzTraP2, band interpolation and Boltzmann transport, 3 runs (8 atoms, 5 bands): from 10 s (250 irreducible k-points) to 19 s (1,744 irreducible k-points) on 4 vCPUs (AMD EPYC), summing to 41 s.", "BoltzTraP2, band interpolation and Boltzmann transport, 2 runs (8 atoms, 5 bands): 59 s (4,862 irreducible k-points) and 11 min (13,982 irreducible k-points) on 32 vCPUs.", "Together these used 7.6 vCPU-hours."]}}